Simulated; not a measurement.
{"formula": "Mg12AgIn3", "space_group": "P4/mmm", "property": "electric field gradients and quadrupole couplings", "method": {"name": "r²SCAN", "program": "dft", "known_error": "In our tests on 74 crystals, 83 quadrupole couplings of various elements lay typically 10% from the measured ones, and within 25% four times in five, though small ones can be far off."}, "notes": ["Spin–orbit coupling is left out, which can move the gradients at and beside In. In our tests it moved some heavy elements' by next to nothing, and Bi's in Bi₂Se₃ by over half."], "caution": "Some of these results are doubtful; see the notes after them.", "values": {"sites": null}, "structure": {"cell": {"a": 4.43, "c": 17.618}, "sites": [["Mg", "1a", 0, 0, 0], ["Mg", "1b", 0, 0, 0.5], ["Mg", "2g", 0, 0, 0.245], ["Mg", "4i", 0, 0.5, 0.1175], ["Mg", "4i", 0, 0.5, 0.3726], ["Ag", "1c", 0.5, 0.5, 0], ["In", "1d", 0.5, 0.5, 0.5], ["In", "2h", 0.5, 0.5, 0.2447]], "relaxed_in": "r²SCAN", "starting_structure": "a calculated one from the Alexandria database"}, "ground_state": {"method": "r²SCAN", "program": "dft", "energy_above_hull_meV_per_atom": 16, "magnetic_order": "none"}, "notes_on_the_results": {"notes": ["The gradients are for atoms at rest. Vzz is the tensor's principal value of largest size, in 10²¹ V/m², and η its asymmetry. C_Q is the size of eQVzz/h, for ¹¹⁵In, which has spin 9/2 and Q = +772 mb (Stone, IAEA, INDC(NDS)-0833, 2021). A site's number counts its element's sites in the structure's order. None is given as a value, since a gradient at In didn't settle.", "The gradient at In1 didn't settle, since its Vzz of about 0.00 changes by 0.57 on a coarser mesh of k-points.", "At In2, Vzz = +1.43 along c and η = 0, so ¹¹⁵In has C_Q = 26.7 MHz and its highest NQR line at 4.46 MHz. A coarser mesh of k-points changes it by 7%.", "By Löwdin's projections, In2's p orbital along the axis of Vzz holds 1.22 electrons, and the two across it 1.21 each on average. These counts move charge from anions to cations, so they compare only between sites with like neighbours, and to about 0.03 electron. In our tests an imbalance of under 0.2 electron followed the gradient poorly.", "Vzz at other sites: Mg1 −0.24, Mg2 under 0.005 in size, Mg3 −0.14, Mg4 −0.09, Mg5 −0.23, Ag +0.33. Vzz at Mg1, Mg2 and Mg3 is unsure, since it changes much with the k-points.", "At another element's site that isn't called unsure, a coarser mesh of k-points may change the gradient by up to a quarter, or by 0.04 × 10²¹ V/m² where it is small."]}, "run_times": {"this_property": ["r²SCAN single point with electric field gradients (16 atoms, 588 k-points): 13 s on 16 vCPUs (AMD EPYC).", "r²SCAN single point with electric field gradients (16 atoms, 256 k-points): 26 s on 4 vCPUs (AMD EPYC).", "r²SCAN single point (16 atoms, 676 k-points): 37 s on 16 vCPUs (Intel Xeon).", "Together these used 15 vCPU-minutes."]}}